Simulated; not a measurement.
{"formula": "ScMgPdIn", "space_group": "F-43m", "property": "plasma frequency and Fermi velocity", "method": {"name": "r²SCAN", "program": "The DFT code and BoltzTraP2 26.3.1", "known_error": "In our tests on 28 metals, its plasma frequencies missed the measured ones by 13% in the median and were mostly too high, most of all in the magnets Fe and FeSn, at 1.7 and 2.6 times the measured."}, "notes": ["BoltzTraP2 interpolated the bands from 104 irreducible k-points. The sums over the Fermi surface are at 300 K, without spin–orbit coupling. The plasma frequency is Drude's, unscreened. All electrons are taken to have one mean free path λ, which isn't calculated. Correlations that make electrons heavier are left out."], "structure": {"cell": {"a": 6.739}, "sites": [["Sc", "4a", 0, 0, 0], ["Mg", "4b", 0.5, 0.5, 0.5], ["Pd", "4c", 0.25, 0.25, 0.25], ["In", "4d", 0.75, 0.75, 0.75]], "relaxed_in": "r²SCAN", "starting_structure": "a calculated one from the Alexandria database"}, "values": {"plasma_frequency_eV": 5.44, "rms_fermi_velocity_1e5_m_per_s": 6.22, "resistivity_times_mean_free_path_1e-16_ohm_m2": 11.3}, "ground_state": {"method": "r²SCAN", "program": "dft", "energy_above_hull_meV_per_atom": 77, "magnetic_order": "none"}, "notes_on_the_results": {"notes": ["On their own k-mesh, these sums have 0.56 states per eV and atom at the Fermi level."]}, "run_times": {"this_property": ["r²SCAN single point with band energies, 3 runs (4 atoms, 8×8×8 k-mesh): from 8 s (bands at 45 k-points) to 11 s (bands at 320 k-points) on 4 vCPUs (AMD EPYC), summing to 28 s.", "BoltzTraP2, band interpolation and Boltzmann transport, 2 runs (4 atoms, 3 bands): 9 s (45 irreducible k-points) and 10 s (104 irreducible k-points) on 4 vCPUs (Intel Xeon).", "Together these used 3.1 vCPU-minutes."]}}